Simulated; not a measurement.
{"formula": "Mg3MoN4", "space_group": "Pmn2_1", "property": "point defect", "of": {"defect": "N on Mo's site"}, "method": {"name": "HSE06 supercell at one k-point, with the atoms held where r²SCAN left them after a search in PBEsol, and corrected for its size", "program": "VASP 6.6.1, with our DFT code for the band gap and the permittivities, and pydefect 0.10.1 for the correction", "known_error": "This sort of defect wasn't checked systematically, but donors' levels deeper than 0.1 eV were 0.3 eV from measured ones on average, and anion vacancies' 0.5 eV."}, "notes": ["Charges from +3 to −1 were calculated, in a supercell of 64 atoms whose images lie 10.3 Å apart. There, at one mean-value k-point, away from Γ, VASP relaxed 23 defect structures with PBEsol, and then, with r²SCAN, the best at each charge that the defect held. A relaxation stops, often at its first step in the second functional, once it is predicted to gain under 4 meV more in the first or 8 meV in the second, and that gain is counted. One that runs out of steps may have up to 50 meV left. The size correction (after Kumagai and Oba) uses a static permittivity of 8.6 to 10.8 by axis.", "This N has no valence electron left to give once the defect's charge is −1, so at +3 the further holes are on the host's atoms. Only the nearest neighbours are listed, so longer bonds may be left out.", "The remaining notes are on the crystal's structure and ground state.", "The gap in r²SCAN is typically 20 to 30% too narrow, by our tests."], "caution": "Some of these results are doubtful; see the notes after them.", "structure": {"cell": {"a": 6.726, "b": 5.816, "c": 5.229}, "sites": [["Mg", "2a", 0, 0.1612, 0], ["Mg", "4b", 0.2476, 0.3309, 0.4993], ["Mo", "2a", 0, 0.8293, 0.4906], ["N", "2a", 0, 0.1351, 0.5969], ["N", "2a", 0, 0.8266, 0.1381], ["N", "4b", 0.2305, 0.6774, 0.5976]], "relaxed_in": "r²SCAN", "starting_structure": "a calculated one from the Materials Project"}, "values": {"host_band_gap_eV": 4.25, "stable_charges": null, "transition_levels": [{"charges": "+3/+2", "above_valence_band_eV": 1.1, "below_conduction_band_eV": 3.15}, {"charges": "+2/0", "above_valence_band_eV": null, "below_conduction_band_eV": null}, {"charges": "0/-1", "above_valence_band_eV": 2.54, "below_conduction_band_eV": 1.72}]}, "ground_state": {"method": "r²SCAN", "program": "our DFT code", "energy_above_hull_meV_per_atom": 0, "magnetic_order": "none"}, "notes_on_the_results": {"notes": ["VASP then ran HSE06 on five of the defect's structures and on the perfect cell, with the atoms held. Those are the states that were stable in r²SCAN or might become so, and the hybrid hasn't tested any other charge. The valence-band top is the perfect cell's highest level, moved by r²SCAN's step from its k-point to the true top, and the gap of 4.3 eV is HSE06's by our DFT code.", "The study in r²SCAN has these doubts. The closed shell at a charge of +1 came out unstable beside a stable open one, from whose structure it wasn't started. So a lower form or spin of it may have been missed, and its energy and levels aren't settled. The hybrid ran only on its structures, so a level beside a charge of +1 isn't settled here either.", "As the Fermi level rises through the gap, the defect's charge seems to go from +3 to +2, then 0, then −1. (+3/+2) lies 1.10 eV above the valence-band top and 3.15 eV below the conduction-band bottom. (+2/0) isn't settled, and came out 1.69 eV above the valence-band top and 2.57 eV below the conduction-band bottom. It takes more than one electron at once (negative U), and there the charge +1 lies 0.55 eV higher. (0/−1) lies 2.54 eV above the valence-band top and 1.72 eV below the conduction-band bottom.", "Counting from the valence-band top, the study from r²SCAN's energies, in the same gap, has (+3/+2) at 1.09 eV; (+2/0) at 1.55 eV; (0/−1) at 2.54 eV. Not all of that study's levels are settled.", "At a charge of −1, it has 3 N at 1.35 to 1.38 Å, where Mo had 4 N at 1.84 to 1.87 Å (of which 1 N is now 2.97 Å away), and lies 0.7 Å off the site, and one Mg atom has moved 0.9 Å towards the defect's site. At a charge of 0, with one unpaired electron and 88% of the atoms' spin on one N, it has 3 N at 1.37 Å, where Mo had 4 N at 1.84 to 1.87 Å (of which 1 N is now 2.89 Å away), and lies 0.6 Å off the site. At a charge of +2, with one unpaired electron and 86% of the atoms' spin on two N, it has 3 N at 1.30 to 1.52 Å, where Mo had 4 N at 1.84 to 1.87 Å (of which 1 N is now 2.29 Å away), and lies 0.6 Å off the site, and one N atom has moved 1.6 Å off its site, and two N have formed a bond of 1.34 Å. At a charge of +3, it has 3 N at 1.27 to 1.64 Å, where Mo had 4 N at 1.84 to 1.87 Å (of which 1 N is now 2.36 Å away), and lies 0.7 Å off the site, and one N atom has moved 1.7 Å off its site, and two N have formed a bond of 1.21 Å.", "At a charge of −1, HSE06 leaves a force of 0.8 eV/Å, net of any in the perfect cell, on an atom, so that state might gain up to some tenths of an eV by relaxing.", "HSE06 often makes so wide a gap too narrow, by a few tenths of an eV or, in the widest, by over 2 eV, so levels may lie further from one edge or both than is given, and one just inside the true gap may be missed.", "The remaining notes are on the crystal's structure and ground state.", "Learned potentials relaxed some other structures of this formula and put them higher, and DFT didn't calculate them, so one may still be lower."]}, "run_times": {"this_property": ["Our DFT code, r²SCAN single point (16 atoms, 48 k-points): 7 s on 4 vCPUs (AMD EPYC 9R45).", "Our DFT code, HSE06 single point with band energies (16 atoms, 36 k-points, bands at 6 k-points): 66 s on 16 vCPUs (AMD EPYC).", "Our DFT code, r²SCAN single point with band energies (16 atoms, 108 k-points, bands at 4 k-points): 15 s on 4 vCPUs (AMD EPYC).", "Our DFT code, r²SCAN DFPT Γ-point phonons, permittivity and Born charges with their ground state (16 atoms, 48 k-points, further k-points of its own for the field's response): 91 s on 4 vCPUs (Intel Xeon 6975P-C).", "pydefect, finite-size charge corrections, 27 runs: 2 to 3 s each on 4 vCPUs, summing to 58 s.", "Its runs, timed or not, include those on the perfect crystal, and the semilocal search for the defect's structures."]}}